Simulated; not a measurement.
{"formula": "Ag2W2O7", "space_group": "P-1", "property": "point defect", "of": {"defect": "F on O's site", "site": ["O", "2i", 0.1654, 0.5052, 0.6983]}, "method": {"name": "r²SCAN supercell at one k-point, searched from several starting structures in PBEsol, relaxed in VASP, given its energies by single points in our DFT code, corrected for its size, and set against HSE06's band edges", "program": "VASP 6.6.1 for the supercells' structures, with our DFT code for their energies, our DFT code for the band edges and the permittivity, and pydefect 0.10.1 for the correction", "known_error": "Twenty donors' levels were 0.15 eV from measured ones on average, but the seven deeper than 0.1 eV were 0.4 off and the worst 1.4; formation energies were 0.5 eV off for Schottky and Frenkel pairs, nearly all in halides, and a like calculation of neutral oxygen vacancies was 0.8 eV off. All those tests but the oxygen vacancies' had VASP's energies for the supercells, and not our DFT code's. The cells weren't relaxed again in our DFT code, which would usually change the energies only slightly. A capture's relaxation and emission peak are more sensitive to that."}, "notes": ["Charges from +1 to −1 were calculated, in a supercell of 88 atoms whose images lie 10.1 Å apart. There, at one mean-value k-point, away from Γ, VASP relaxed eleven defect structures with PBEsol, and then, with r²SCAN, the best at each charge that the defect held. A relaxation stops, often at its first step in the second functional, once it is predicted to gain under 4 meV more in the first or 8 meV in the second, and that gain is counted. One that runs out of steps may have up to 50 meV left. The size correction (after Kumagai and Oba) uses a static permittivity of 10 to 21 by axis. Of three sites it is on the one that is lowest at a charge of +1, by 0.31 and 0.51 eV in PBEsol. Its other charges were started only there, and on another site its levels may differ. Of the seven sites that O has, only three were calculated.", "Only the nearest neighbours are listed, so longer bonds may be left out. In such a compound of W, HSE06's gap may be too wide as well as too narrow, and the levels' depths err with it. The edges' error also passes into the formation energies of charged states, and of those with a shallow or localised carrier.", "The remaining notes are on the crystal's structure and ground state.", "r²SCAN puts Cu's and Ag's filled d levels too high, so such a compound's gap is typically 0.8 to 1.5 eV too narrow, and can close."], "caution": "Some of these results are doubtful; see the notes after them.", "structure": {"cell": {"a": 6.014, "b": 7.084, "c": 7.605, "alpha": 72.55, "beta": 85.53, "gamma": 76.52}, "sites": [["Ag", "2i", 0.2212, 0.2132, 0.2452], ["Ag", "2i", 0.2237, 0.835, 0.539], ["W", "2i", 0.2321, 0.2465, 0.7239], ["W", "2i", 0.2254, 0.7906, 0.046], ["O", "2i", 0.0733, 0.7865, 0.2954], ["O", "2i", 0.1075, 0.1426, 1.0018], ["O", "2i", 0.1654, 0.5052, 0.6983], ["O", "2i", 0.2771, 0.5361, 0.0686], ["O", "2i", 0.2987, 0.9016, 0.8046], ["O", "2i", 0.3424, 0.2271, 0.5051], ["O", "2i", 0.482, 0.816, 0.1536]], "relaxed_in": "r²SCAN", "starting_structure": "a measured one from the Crystallography Open Database"}, "values": {"host_band_gap_eV": 2.86, "stable_charges": [1, 0], "further_charges_may_be_stable": true, "transition_levels": [{"charges": "+1/0", "above_valence_band_eV": 2.24, "below_conduction_band_eV": 0.62, "kind": "electron localised at the defect"}], "formation_energy_with_fermi_level_at_valence_band_top_eV": {"+1": -0.78, "0": 1.46}, "formation_energy_with_fermi_level_in_mid_gap_eV": 0.65, "growth_for_these_energies": {"chemical_potentials_from_elements_at_0_K_eV": {"F": -2.54, "O": -0.7}, "in_equilibrium_with": ["elemental Ag", "solid WO₃ from the Materials Project", "solid Ag₂F from the Materials Project"]}, "unpaired_electrons": {"+1": 0, "0": 1}, "capture_of_a_carrier": {"charge_before": 0, "captures": "hole", "zero_phonon_line_eV": 2.24, "relaxation_energy_eV": 0.53, "mean_phonon_energy_meV": 84, "huang_rhys_factor": 6.3, "classical_barrier_to_nonradiative_capture_eV": 1.36, "emission_peak_if_radiative_eV": 1.7, "emission_width_at_300_K_eV": 0.52}}, "ground_state": {"method": "r²SCAN", "program": "our DFT code", "energy_above_hull_meV_per_atom": 0, "magnetic_order": "none"}, "notes_on_the_results": {"notes": ["Aligned by the mean electrostatic potential, HSE06's valence-band top lies 0.75 eV below r²SCAN's, and its conduction-band bottom 0.37 eV above r²SCAN's, whose gap is 1.74 eV with the supercell's settings. These values leave out spin–orbit coupling, which narrows the ground state's gap by 0.03 eV. Unless it is said below, a deep level stays put while those edges move, so its depth changes by that edge's shift.", "The formation energies and levels are from single points in our DFT code with r²SCAN, at the same k-point, on the structures that VASP relaxed: the perfect cell's and the defect's at a charge of +1, and also as the trapped electron distorts it. The elements' energies are our DFT code's too, as the chemical potentials are. The structures, the spins, the orbitals that decide which states count and the relaxation that follows a capture are VASP's. So are r²SCAN's own gap and band edges above, and the energy by which the perfect crystal traps a carrier, which therefore compares only roughly with the energies here.", "At the level (+1/0) the electron is localised on a single W (one with 1 F and 5 O neighbours). Its energy is taken from the orbital that it fills, in the distorted cell with that orbital empty, since r²SCAN would spread it out, and moves with the conduction-band bottom from r²SCAN to HSE06. It isn't known whether the defect can turn negative, since no starting structure put a second electron into the first one's distortion.", "At a charge of +1, it has 1 W at 1.91 Å, where O had 1 W at 1.74 Å. At a charge of 0 the defect has the localised electron. 57% of its orbital is on one W, with 10% on another W and 6% on one O nearby. The first W's 5 bonds to O, of 1.75 to 2.15 Å, lengthen by between 0.00 and 0.07 Å, and its bond to F, of 1.91 Å, lengthens by 0.03 Å.", "By these energies the crystal can't form from O₂ at 1000 K and 1 bar (−1.10 eV for O), so the growth that needs the least of that gas is taken, whether or not it is the best.", "At a charge of 0 the defect can capture a hole from the valence-band top, which frees 2.24 eV. The atoms then move, by 1.7 amu^½ Å in mass-weighted distance, and give 0.53 eV to phonons, so the emission peaks at 1.70 eV. Of that relaxation, 0.21 eV is the correction for the cell's size, mostly for the ions' polarisation beyond it. The motion and its forces are only those within the cell. By the forces that set off that motion, the phonons' mean energy is 84 meV, and so the Huang–Rhys factor is 6.3. That makes the band 0.50 eV wide at half its height in the cold, and 0.52 eV at 300 K. The two states' parabolas cross 1.4 eV up, which is the classical barrier to capture without light. Any error in HSE06's gap passes into these energies. Stiff modes rule the phonons' mean energy, so the Huang–Rhys factor is a lower bound. The hole is taken from its band's edge, though by this method it first traps itself in this crystal, by perhaps 0.21 eV, which would lower the zero-phonon line by as much. In our tests in GaN, this method's emission peaks were 0.15 to 0.9 eV too low.", "At a charge of −1 the extra electrons spread widely from each of the search's usual starting structures that settled in PBEsol, whose conduction band lies too low. So three distorted starting structures were relaxed again at a k-point where that band lies 0.26 eV higher. None gave a settled structure with those electrons localised in the gap. A DX centre isn't ruled out.", "Whether the perfect crystal traps an electron as deeply isn't known.", "With the Fermi level less than 0.78 eV above the valence-band top its energy is below zero, so it would form until it had pushed the Fermi level back.", "The remaining notes are on the crystal's structure and ground state.", "The crystal's relaxation moved far from the starting structure."]}, "run_times": {"this_property": ["Our DFT code, r²SCAN single point, 4 runs: from 13 s (22 atoms, 36 k-points) to 60 s (88 atoms, 1 k-point) on 4 vCPUs (Intel Xeon), summing to 3.2 min.", "Our DFT code, HSE06 single point with band energies (22 atoms, 36 k-points, bands at 1 k-point): 2.8 min on 16 vCPUs (AMD EPYC).", "Our DFT code, r²SCAN single point with band energies (22 atoms, 72 k-points, bands at 4 k-points): 19 s on 4 vCPUs (AMD EPYC 9R45).", "Our DFT code, r²SCAN DFPT Γ-point phonons, permittivity and Born charges with their ground state (22 atoms, 60 k-points, further k-points of its own for the field's response): 10 s on one H100 GPU.", "pydefect, finite-size charge corrections, 17 runs: 2 to 7 s each on 4 vCPUs (AMD EPYC), summing to 58 s.", "Our DFT code, r²SCAN single point with band energies (22 atoms, 72 k-points, bands at 14 k-points): 66 s on 4 vCPUs (Intel Xeon).", "Its runs, timed or not, include those on the perfect crystal, and any on an element, but not those behind its hull of competing phases."]}}